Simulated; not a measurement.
{"formula": "TiCr5P3", "space_group": "P2_1/m", "property": "orbital make-up of the electronic states", "method": {"name": "r²SCAN, with Löwdin's projections of the states", "program": "our DFT code", "known_error": "In our tests on 61 crystals, our DFT code and VASP agreed within 0.05 eV on a centre and 1 point on a share nine times in ten, but another choice of orbitals often changes a share by 10 to 60% of itself, and typically moves a centre by 0.1 eV, or by 0.3 for an early metal's d and 0.7 for a metal's p."}, "notes": ["Our DFT code projects the states on free atoms' orbitals, made orthogonal by Löwdin's method, and our own script averages over energy, so counts and shares are approximate.", "A shell's centre is the mean energy of the middle 80% of its filled states, over all its element's atoms, and its marks are the means around their 10% and 90% points. Its count includes its share of the bonds, so a formally empty shell has one too.", "Energies are from the Fermi level, and states are counted down to −17 eV. A shell may have gaps between its marks, so its centre is a mean and needn't be a level. Weight in a distant band can pull a mark far out, and the centre too.", "Densities of states are of both spins, and are converged to about 5%, except beside narrow peaks and in dips. Those at the Fermi level are averaged over about 0.1 eV, so beside a steep edge they take in its tail.", "The rest of the states lies in shells that aren't named, such as most elements' outer s, or in no orbital, as between the atoms. Most metals' empty p shells aren't projected on, so their neighbours' counts and shares take in part of that weight.", "The remaining notes are on the crystal's structure and ground state.", "r²SCAN puts the magnetic metals Cr, Fe and Co too low in energy beside many of their compounds, so one that has been made can seem unstable, most of all where that element is among its competing phases.", "r²SCAN can give a metal moments that are too large, or that the real one lacks, and can choose the wrong order.", "r²SCAN's large moments on Cr made several metals' volumes over 5% too large in our tests."], "structure": {"cell": {"a": 7.024, "b": 3.57, "c": 9.335, "beta": 99.65}, "sites": [["Ti", "2e", 0.1969, 0.25, 0.2789], ["Cr", "2e", 0.0874, 0.25, 0.5916], ["Cr", "2e", 0.3715, 0.25, 0.0058], ["Cr", "2e", 0.4587, 0.25, 0.5771], ["Cr", "2e", 0.6809, 0.25, 0.2272], ["Cr", "2e", 0.8638, 0.25, -0.0075], ["P", "2e", 0.0831, 0.25, 0.8319], ["P", "2e", 0.5734, 0.25, 0.8246], ["P", "2e", 0.7631, 0.25, 0.4986]], "relaxed_in": "r²SCAN", "starting_structure": "a guess, made by putting other elements into another crystal's structure, and relaxing or resizing it with learned potentials"}, "values": {"filled_shells": {"Ti 3d": {"electrons_per_atom": 2.9, "centre_eV": -2.12, "lower_mark_eV": -6.0, "upper_mark_eV": -0.3}, "Cr 3d": {"electrons_per_atom": 5.2, "centre_eV": -2.35, "lower_mark_eV": -5.6, "upper_mark_eV": -0.6}, "P 3p": {"electrons_per_atom": 3.7, "centre_eV": -5.04, "lower_mark_eV": -6.7, "upper_mark_eV": -2.6}}, "states_at_the_fermi_level_per_eV_per_atom": 0.46, "mean_states_per_eV_per_atom_in_ranges_from_the_fermi_level": {"−1.5 to 0 eV": 0.82, "−0.3 to 0 eV": 0.56, "0 to 0.3 eV": 0.39, "0 to 1.5 eV": 0.94}, "shares_at_the_fermi_level_percent": {"Cr 3d": 70, "Ti 3d": 18, "P 3p": 6, "the rest": 7}, "states_at_the_fermi_level_per_eV_per_atom_of_its_element": {"Ti 3d": 0.75, "Cr 3d": 0.57, "P 3p": 0.076}}, "ground_state": {"method": "r²SCAN", "program": "our DFT code", "energy_above_hull_meV_per_atom": 68, "magnetic_order": "antiferromagnetic"}, "notes_on_the_results": {"notes": ["Within 1.5 eV of the Fermi level the density of states, per eV and atom and averaged over about 0.1 eV, is highest (1.40) at the upper end of that range. Within 1.5 eV of the Fermi level it is lowest (0.36) at +0.15 eV."]}, "run_times": {"this_property": ["Our DFT code, r²SCAN single point with density of states (36 atoms, 120 k-points, 630-point k-mesh for the density of states, spin-polarised): 8.9 min on 16 vCPUs (Intel Xeon)."]}}